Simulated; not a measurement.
{"formula": "SrMn6O11", "space_group": "Cmc2_1", "property": "band gap", "method": {"name": "HSE06, without phonons or spin–orbit coupling", "program": "dft", "known_error": "In our tests on 44 magnetic insulators of 3d metals, HSE06 missed the measured gap, mostly an edge of absorption, by 0.7 eV on average, and was usually too wide."}, "notes": ["HSE06's band edges were sought on its k-mesh, at points where the ground state's bands lie at or near their edges, and where its own levels pointed to a narrower gap. So a place that symmetry doesn't fix is usually taken from those bands, and is only rough.", "HSE06 can hold up moments and open a false gap in a compound that is really a metal, as many with one d electron or a mixed valence are.", "Coordinates of k are in the reciprocal axes of the conventional cell.", "The remaining notes are on the crystal's structure and ground state.", "r²SCAN+U can choose the wrong magnetic order, or give one to a crystal that really has none.", "With a U, an order of the d orbitals can distort a crystal far more than it really does."], "caution": "The crystal's structure or ground state is in some doubt; see the notes after the results.", "structure": {"cell": {"a": 5.659, "b": 10.422, "c": 12.959}, "sites": [["Sr", "4a", 0, 0.1594, 0], ["Mn", "4a", 0, 0.0061, 0.2487], ["Mn", "4a", 0, 0.1677, 0.4934], ["Mn", "4a", 0, 0.4892, 0.5986], ["Mn", "4a", 0, 0.4976, 0.3934], ["Mn", "8b", 0.2489, 0.2431, 0.7481], ["O", "4a", 0, 0.1757, 0.6662], ["O", "4a", 0, 0.1875, 0.3312], ["O", "4a", 0, 0.3086, 0.8312], ["O", "4a", 0, 0.3261, 0.1642], ["O", "4a", 0, 0.3477, 0.5073], ["O", "8b", 0.2224, 0.4448, 0.9995], ["O", "8b", 0.239, 0.0864, 0.8251], ["O", "8b", 0.2402, 0.0961, 0.1724]], "relaxed_in": "r²SCAN+U (U = 1.7 eV on Mn)", "starting_structure": "a guess, made by putting other elements into another crystal's structure, and relaxing or resizing it with learned potentials"}, "values": {"band_gap_eV": 1.62, "gap_type": "indirect, but nearly direct", "valence_top_at": "zone-boundary point k = (0, 0, 0.5)", "conduction_bottom_at": "near k = (0.18, 1, 0)", "least_direct_gap_eV": 1.65, "least_direct_gap_at": "near k = (0.27, 0.04, 0.42)", "sizes_of_the_largest_moments_within_atomic_spheres_μB": {"Mn": 3.71, "O": 0.14}}, "ground_state": {"method": "r²SCAN+U", "program": "dft", "energy_above_hull_meV_per_atom": 21, "band_gap_eV": 0.56, "magnetic_order": "antiferromagnetic", "kind_of_order_is_decided_in_this_method": false}, "notes_on_the_results": {"notes": ["The remaining notes are on the crystal's structure and ground state.", "The crystal's relaxation began in space group Cmcm with 36 atoms in the primitive cell, and didn't keep that symmetry.", "The magnetic order is undecided, since the runs disagree on how the lowest states rank.", "Against the structure on which the magnetic orders were first compared, the lowest one's relaxation shifts atoms by up to 0.12 Å."]}, "run_times": {"this_property": ["HSE06 single point with band energies (36 atoms, 24 k-points, bands at 6 k-points, spin-polarised): 3.0 min on 16 vCPUs (AMD EPYC)."]}}